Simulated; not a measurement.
{"formula": "Ca5As4", "space_group": "Cmce", "property": "Seebeck coefficient against doping and temperature", "of": {"carriers": "electrons"}, "method": {"name": "Boltzmann equation at a constant relaxation time, on HSE06's bands with spin–orbit coupling, as our own script fitted them to its levels and r²SCAN's", "program": "The DFT code and BoltzTraP2 26.3.1", "known_error": "In our tests on 16 doped crystals with gaps under 1 eV in r²SCAN, it missed 66 measured coefficients by 20 μV/K in the median, and nine in ten by under 70."}, "notes": ["BoltzTraP2 interpolated the bands from 433 k-points that symmetry leaves distinct, and misses further points near the edges by about 2 meV.", "Each mass is that of one parabolic band with as many electrons and the same conductivity or Seebeck coefficient. Those are of the electrons alone, and count the undoped crystal's own among them.", "While one sign of carrier conducts, the coefficient depends on how the relaxation time changes with energy, and not on its length. The second set of values has scattering in proportion to the density of states, which in doped crystals missed measurements by more, nearly always falling short, and sometimes had the wrong sign.", "The highest power factor is sought among the dopings of 10¹⁷ to 10²¹ per cm³ that give the coefficient the carriers' own sign, and leave the Fermi level within 0.5 eV of the gap.", "Doping only moves the Fermi level in the static crystal's bands, which is crude at 10²¹ per cm³. Phonon drag and polarons are left out, and whether the crystal can be so doped or so heated isn't calculated."], "caution": "Some of these results are doubtful; see the notes after them.", "structure": {"cell": {"a": 15.214, "b": 7.676, "c": 7.705}, "sites": [["Ca", "4a", 0, 0, 0], ["Ca", "16g", 0.1469, 0.1686, 0.3364], ["As", "8d", 0.1971, 0, 0], ["As", "8f", 0, 0.1155, 0.6155]], "relaxed_in": "r²SCAN+rVV10", "starting_structure": "a calculated one from the Open Quantum Materials Database"}, "values": {"net_doping_per_cm3": [1e+18, 1e+19, 1e+20, 1e+21], "seebeck_coefficient_microvolt_per_K": {"300 K": [-698, -500, -305, -115], "600 K": [-738, -552, -354, -151], "900 K": [-221, -527, -373, -169]}, "seebeck_coefficient_with_scattering_by_density_of_states_microvolt_per_K": {"300 K": [-642, -446, -264, -138], "600 K": [-640, -560, -365, -174], "900 K": [276, -342, -390, -192]}, "seebeck_coefficient_by_axis_microvolt_per_K": {"a": {"300 K": [-606, -408, -211, -16], "600 K": [-584, -464, -266, -66], "900 K": [365, -213, -295, -100]}, "b": {"300 K": [-708, -510, -314, -120], "600 K": [-746, -557, -359, -154], "900 K": [-288, -539, -376, -172]}, "c": {"300 K": [-694, -496, -301, -112], "600 K": [-735, -550, -351, -149], "900 K": [-204, -523, -371, -167]}}, "conductivity_over_relaxation_time_1e18_per_ohm_m_s": {"300 K": [0.038, 0.38, 3.8, 36], "600 K": [0.036, 0.35, 3.5, 34], "900 K": [0.13, 0.36, 3.3, 32]}, "conductivity_over_relaxation_time_by_axis_1e18_per_ohm_m_s": {"a": {"300 K": [0.0029, 0.029, 0.26, 1.0], "600 K": [0.0014, 0.013, 0.12, 0.71], "900 K": [0.013, 0.011, 0.08, 0.55]}, "b": {"300 K": [0.049, 0.49, 4.9, 50], "600 K": [0.049, 0.49, 4.9, 48], "900 K": [0.17, 0.5, 4.7, 46]}, "c": {"300 K": [0.061, 0.61, 6.1, 56], "600 K": [0.057, 0.56, 5.6, 53], "900 K": [0.21, 0.56, 5.2, 50]}}, "undoped_seebeck_coefficient_microvolt_per_K": {"600 K": -41, "900 K": -85}, "undoped_seebeck_coefficient_with_scattering_by_density_of_states_microvolt_per_K": {"600 K": 577, "900 K": 333}, "undoped_seebeck_coefficient_by_axis_microvolt_per_K": {"a": {"600 K": 563, "900 K": 407}, "b": {"600 K": -134, "900 K": -157}, "c": {"600 K": -29, "900 K": -67}}, "undoped_conductivity_over_relaxation_time_1e18_per_ohm_m_s": {"600 K": 0.006, "900 K": 0.13}, "undoped_conductivity_over_relaxation_time_by_axis_1e18_per_ohm_m_s": {"a": {"600 K": 0.00094, "900 K": 0.016}, "b": {"600 K": 0.0074, "900 K": 0.16}, "c": {"600 K": 0.0096, "900 K": 0.21}}, "undoped_carriers_of_each_sign_per_cm3": {"600 K": 7.8e+16, "900 K": 1.9e+18}, "fermi_level_above_the_conduction_band_bottom_eV": {"300 K": [-0.14, -0.08, -0.02, 0.07], "600 K": [-0.33, -0.21, -0.09, 0.05], "900 K": [-0.47, -0.36, -0.18, 0.03]}, "conductivity_mass_in_electron_masses": {"300 K": [0.74, 0.75, 0.75, 0.79], "600 K": [0.8, 0.8, 0.8, 0.83], "900 K": [0.84, 0.84, 0.84, 0.87]}, "seebeck_mass_in_electron_masses": {"300 K": [4.9, 4.9, 4.9, 4.3], "600 K": [3.7, 3.7, 3.6, 3.1], "900 K": [2.9, 2.9, 2.8, 2.4]}, "highest_power_factor_over_relaxation_time_1e10_W_per_m_K2_s": {"300 K": 54, "600 K": 81, "900 K": 94}, "doping_at_that_power_factor_per_cm3": {"300 K": 5e+20, "600 K": 7e+20, "900 K": 8e+20}, "seebeck_coefficient_at_that_power_factor_microvolt_per_K": {"300 K": -169, "600 K": -186, "900 K": -190}, "gap_of_these_bands_eV": 0.8}, "ground_state": {"method": "r²SCAN+rVV10", "program": "dft", "energy_above_hull_meV_per_atom": 0, "magnetic_order": "none"}, "notes_on_the_results": {"notes": ["The bands are r²SCAN's, corrected by a fit to HSE06's own levels at 38 k-points. Near the edges the fit misses a point that is left out of it by about 5 meV, on average.", "The bands have a gap of 0.80 eV, against a gap of 0.48 eV in r²SCAN with spin–orbit coupling.", "Within 0.3 eV of their bottom, the conduction bands have minima at the zone-boundary point k = (0, 0, 0.5) (one valley, shared by 2 bands), at a point near k = (0.12, 0.48, 0) (2 valleys, 0.01 eV higher) and at the zone-boundary point k = (0.5, 0.5, 0) (2 valleys, 0.06 eV higher). Here k is in the reciprocal axes of the conventional cell. Valleys with a barrier of under 15 meV between them count as one.", "The undoped crystal's own electrons and holes change the coefficient by 10 μV/K or more up to 10¹⁸ per cm³ at 600 K and up to 10¹⁹ at 900 K, and the second set's often at heavier doping and lower temperature too. Those values hang on the gap, and on giving electrons and holes the same relaxation time.", "The undoped values hang on the gap, and the coefficient above all on the assumption that electrons and holes have the same relaxation time. At 600 and 900 K the two sets disagree even in its sign, so the bands alone don't settle it. At 600 K they hold only for a perfect crystal, since a real one's defects can outnumber so few carriers. At 300 K the gap is too wide for the sums to give them.", "The values without an axis are for grains of all orientations side by side. It can conduct under 5% as well along a as it does at best, so the coefficient there is of little use, and a few carriers of the other sign can set it.", "The remaining notes are on the crystal's structure and ground state.", "In r²SCAN+rVV10, a gap as narrow as this crystal's is often half the real one, or less."]}, "run_times": {"this_property": ["r²SCAN single point, 2 runs (18 atoms): 11 s (3×3×3 k-mesh) and 23 s (90 k-points) on 4 vCPUs (AMD EPYC).", "r²SCAN single point with band energies, 3 runs (18 atoms, 48 k-points): from 14 s (bands at 33 k-points) to 21 s (bands at 78 k-points) on 16 vCPUs (AMD EPYC), summing to 52 s.", "r²SCAN single point with band energies, 2 runs (18 atoms, 48 k-points): 21 s (bands at 7 k-points) and 24 s (bands at 12 k-points) on 4 vCPUs (AMD EPYC).", "r²SCAN+SOC single point with band energies, 12 runs (18 atoms, 48 k-points): from 30 s (bands at 7 k-points) to 2.1 min (bands at 65 k-points) on 16 vCPUs (Intel Xeon), summing to 17 min.", "Gaussian-process model of a hybrid's correction to the bands, 3 runs: 3 s each on 4 vCPUs (AMD EPYC), summing to 9 s.", "HSE06+SOC single point with band energies, 5 runs (18 atoms, 3×3×3 k-mesh, bands at 6 k-points, light settings): 2.6 to 8.1 min each on 16 vCPUs, summing to 29 min.", "BoltzTraP2, band interpolation and Boltzmann transport (18 atoms, 9 bands, 433 irreducible k-points): 12 s on 4 vCPUs (AMD EPYC).", "BoltzTraP2, band interpolation and search for valleys (18 atoms, 9 bands, 433 irreducible k-points): 9 s on 4 vCPUs (AMD EPYC).", "Together these used 13 vCPU-hours."]}}